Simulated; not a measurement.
{"formula": "Am", "space_group": "Fm-3m", "property": "plasma frequency and Fermi velocity", "method": {"name": "r²SCAN", "program": "The DFT code and BoltzTraP2 26.3.1", "known_error": "In our tests on 28 metals, its plasma frequencies missed the measured ones by 13% in the median and were mostly too high, most of all in the magnets Fe and FeSn, at 1.7 and 2.6 times the measured."}, "notes": ["BoltzTraP2 interpolated the bands from 170 irreducible k-points. The sums over the Fermi surface are at 300 K, without spin–orbit coupling, averaged over magnetic domains. The plasma frequency is Drude's, unscreened. All electrons are taken to have one mean free path λ, which isn't calculated. Correlations that make electrons heavier are left out.", "In reality an actinide's 5f bands are much changed by spin–orbit coupling and by correlation, which are left out, so these figures are only a rough guide wherever those bands reach the Fermi level.", "These are the figures of the magnetic order that is given, and can change much with that order.", "The remaining notes are on the crystal's structure and ground state.", "A partly filled 5f shell has several states in r²SCAN, and a calculation can end in one that is up to 0.1 eV per atom above the lowest, with another gap and another ranking of the magnetic orders. In our tests, r²SCAN's volumes for metals with moments on americium ran from 4 to 15% too large. In our tests against measurement, r²SCAN bound trivalent americium too weakly, by about 0.8 eV for each Am atom, and tetravalent by 0.4. So it can make americium divalent where it really isn't.", "The ground state's moments on americium are the spins alone, without the orbital moments that spin–orbit coupling brings. In trivalent americium, the usual kind, the orbital moment cancels the spin, so americium may really have no moment.", "DFT can miss strong correlation in the 5f bands of americium, so the real states at the Fermi level may be quite different.", "r²SCAN can give a metal moments that are too large, or that the real one lacks, and can choose the wrong order."], "caution": "The crystal's structure or ground state is in some doubt; see the notes after the results.", "structure": {"cell": {"a": 5.13}, "sites": [["Am", "4a", 0, 0, 0]], "relaxed_in": "r²SCAN", "starting_structure": "a measured one from the Crystallography Open Database"}, "values": {"plasma_frequency_eV": 2.49, "rms_fermi_velocity_1e5_m_per_s": 2.87, "resistivity_times_mean_free_path_1e-16_ohm_m2": 23.4}, "ground_state": {"method": "r²SCAN", "program": "dft", "energy_above_hull_meV_per_atom": 0, "magnetic_order": "antiferromagnetic"}, "notes_on_the_results": {"notes": ["On their own k-mesh, these sums have 0.97 states per eV and atom at the Fermi level.", "The remaining notes are on the crystal's structure and ground state.", "Its volume ends 15% larger than in the measured structure from which it began, which is beyond the usual error.", "A non-collinear magnetic order, of which none was calculated, is likely to be lower.", "In its magnetic order, a distortion strains the crystal by up to 0.2% and shifts atoms by up to 0.02 Å, which is averaged out in the structure that is given.", "Spin–orbit coupling takes the ground state's density of states at the Fermi level from 1.01 to 1.68 per eV per atom. So large a change may come from a sharp peak, and is then unreliable."]}, "run_times": {"this_property": ["r²SCAN single point with band energies, 3 runs (4 atoms, 2,000 k-points, spin-polarised): from 49 s (bands at 72 k-points) to 55 s (bands at 320 k-points) on 16 vCPUs (AMD EPYC), summing to 2.6 min.", "BoltzTraP2, band interpolation and Boltzmann transport, 2 runs (4 atoms, 16 bands): 7 s (72 irreducible k-points) and 7 s (170 irreducible k-points) on 4 vCPUs (Intel Xeon).", "Together these used 43 vCPU-minutes."]}}